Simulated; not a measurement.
{"formula": "LaAc(BO3)2", "space_group": "C2/c", "property": "electric field gradients and quadrupole couplings", "method": {"name": "r²SCAN", "program": "dft", "known_error": "In our tests on 74 crystals, 83 quadrupole couplings of various elements lay typically 10% from the measured ones, and within 25% four times in five, though small ones can be far off."}, "notes": ["The gradients are for atoms at rest. Vzz is the tensor's principal value of largest size. A coupling is the size of eQVzz/h, for the isotope's tabulated quadrupole moment Q (Stone, IAEA, INDC(NDS)-0833, 2021). A site's number counts its element's sites in the structure's order.", "We haven't compared a gradient at Ac with measurement, so the known error doesn't cover it.", "The values leave out spin–orbit coupling.", "The remaining notes are on the crystal's structure and ground state.", "The gap in r²SCAN is typically 20 to 30% too narrow, by our tests."], "caution": "Some of these results are doubtful; see the notes after them.", "structure": {"cell": {"a": 8.592, "b": 9.926, "c": 6.813, "beta": 110.66}, "sites": [["La", "4e", 0, 0.0992, 0.25], ["Ac", "4e", 0, 0.6516, 0.25], ["B", "8f", 0.2431, 0.3862, 0.2138], ["O", "8f", 0.1026, 0.1189, 0.6294], ["O", "8f", 0.1572, 0.269, 0.1445], ["O", "8f", 0.1879, 0.4941, 0.6114]], "relaxed_in": "r²SCAN", "starting_structure": "a calculated one from the Alexandria database"}, "values": {"sites": {"La": {"Vzz_1e21_V_per_m2": -7.93, "asymmetry": 0.53, "isotope": "139La", "quadrupole_coupling_size_MHz": 39.5, "highest_NQR_line_MHz": 8.22}, "Ac": {"Vzz_1e21_V_per_m2": 16.0, "asymmetry": 0.84}, "B": {"Vzz_1e21_V_per_m2": 2.67, "asymmetry": 0.07, "Vzz_axis": "at 88° to its shortest bond (to O)", "isotope": "11B", "quadrupole_coupling_size_MHz": 2.62, "highest_NQR_line_MHz": 1.31}, "O1": {"Vzz_1e21_V_per_m2": 4.45, "asymmetry": 0.87, "isotope": "17O", "quadrupole_coupling_size_MHz": 2.75, "highest_NQR_line_MHz": 0.744}, "O2": {"Vzz_1e21_V_per_m2": -4.95, "asymmetry": 0.67, "isotope": "17O", "quadrupole_coupling_size_MHz": 3.07, "highest_NQR_line_MHz": 0.857}, "O3": {"Vzz_1e21_V_per_m2": -5.09, "asymmetry": 0.62, "isotope": "17O", "quadrupole_coupling_size_MHz": 3.15, "highest_NQR_line_MHz": 0.889}}}, "ground_state": {"method": "r²SCAN", "program": "dft", "energy_above_hull_meV_per_atom": 31, "magnetic_order": "none"}, "notes_on_the_results": {"notes": ["Among the atoms of B, Vzz lies along 2 different directions.", "By Löwdin's projections, B's p orbital along the axis of Vzz holds 0.54 electrons, and the two across it 0.65 each on average. These counts move charge from anions to cations, so they compare only between sites with like neighbours, and to about 0.03 electron. In our tests an imbalance of under 0.2 electron followed the gradient poorly.", "Where the asymmetry is near 1, Vzz's sign and axis say little."]}, "run_times": {"this_property": ["r²SCAN single point with electric field gradients (20 atoms, 160 k-points): 16 s on 16 vCPUs (Intel Xeon).", "r²SCAN single point (20 atoms, 160 k-points): 18 s on 16 vCPUs (Intel Xeon).", "Together these used 9.1 vCPU-minutes."]}}